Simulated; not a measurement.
{"formula": "Cs3Li2GaMo4O16", "space_group": "I-42d", "property": "band gap", "method": {"name": "HSE06, without phonons or spin–orbit coupling, but for the values that name the coupling", "program": "dft"}, "notes": ["Coordinates of k are in the reciprocal axes of the conventional cell."], "structure": {"cell": {"a": 12.19, "c": 12.201}, "sites": [["Cs", "4a", 0, 0, 0], ["Cs", "8d", 0.3634, 0.25, 0.125], ["Li", "8d", 0.8757, 0.25, 0.125], ["Ga", "4b", 0, 0, 0.5], ["Mo", "16e", 0.0975, 0.1507, 0.2779], ["O", "16e", 0.0316, 0.6594, 0.0344], ["O", "16e", 0.071, 0.681, 0.4456], ["O", "16e", 0.084, 0.589, 0.6642], ["O", "16e", 0.1583, 0.2196, 0.9621]], "relaxed_in": "r²SCAN", "starting_structure": "a calculated one from the Materials Project"}, "values": {"band_gap_eV": 5.74, "gap_type": "direct", "valence_top_at": "Γ", "conduction_bottom_at": "Γ", "least_direct_gap_eV": 5.74, "band_gap_with_spin_orbit_eV": 5.73}, "ground_state": {"method": "r²SCAN", "program": "dft", "energy_above_hull_meV_per_atom": 2, "band_gap_eV": 4.64, "magnetic_order": "none"}, "notes_on_the_results": {"notes": ["The valence bands are as high at the zone-boundary point k = (0.5, 0, 0.5), to within 0.01 eV.", "The gap with spin–orbit coupling is HSE06's, less the 0.01 eV that the coupling takes from the gap in r²SCAN on this structure."], "on_the_method": {"known_error": "In our tests on 35 oxides of early transition metals to which it gave over 4 eV, HSE06's gap was always wider than the measured one, mostly an edge of absorption, by 1.0 eV on average."}}, "run_times": {"this_property": ["HSE06 single point with band energies (52 atoms, 2×2×2 k-mesh, bands at 1 k-point): 31 s on 32 vCPUs (AMD EPYC).", "r²SCAN+SOC single point with band energies (52 atoms, 16 k-points, with a search for the band edges over many further k-points): 4.0 min on 16 vCPUs (AMD EPYC).", "Together these used 81 vCPU-minutes.", "Of these, the runs added for a study of the band edges with spin–orbit coupling (methods run: r²SCAN+SOC) used 65 vCPU-minutes.", "A calculation may also rest on runs that weren't added for it."]}}